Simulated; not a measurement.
{"material": "amorphous Mg₀.₉Ta₀.₁O₀.₇N₀.₃ on InGaAs₂", "family": "amorphous insulators on silicon, germanium and other cubic channels", "design": {"channel": "InGaAs2", "host": "Mg", "guest": "Ta", "share": 0.1, "nitrogen": 0.3}, "what": "one cell of amorphous Mg₀.₉Ta₀.₁O₀.₇N₀.₃", "formula": "Mg63Ta7N21O49", "method": "Quenched from the melt with the learned potential PET-MAD, which also gave the vibrations, and relaxed with its cell in r²SCAN (our DFT code). The gap with vibrations is from one snapshot, so its difference from the gap at rest is noisy. A gap is at Γ. It passes over one filled level for every 20 anions, and up to as many empty ones that are spread over fewer than ten atoms. The optical permittivity is from r²SCAN in VASP.", "check_against_measurements": {"summary": "This method failed its check, against internal photoemission from one group on 12 channels and photoemission from seven groups on silicon. Between channels, a change in the insulator's conduction edge over the channel's valence edge was 0.68 eV off (root mean square), where 0.5 was allowed and predicting no change gives 0.70. A change of insulator was 0.69 eV off for electrons, against 0.64, and 0.87 for holes, against 0.92. Without silica, both were about twice as far off as predicting no change. Against internal photoemission, the conduction edges of insulators other than silica lay 0.5 eV too low on silicon, on average, and 0.5 eV too high on germanium. Barriers for holes were 0.7 eV too high on average, and Al₂O₃'s and HfO₂'s on silicon 0.9 to 2.3 eV too high. Nine of the alloy channels weren't compared, SiGe among them. The channel's gap, which the barrier for electrons subtracts, is unchecked, as are the density, the permittivity and the bonds.", "properties": {}}, "caveats": ["By our own rule, a cell is partly crystallised if its cations' strongest Bragg peak is over half a perfect crystal's. Glassy ones have 0.15 to 0.4 of it, and some lie between.", "The hybrid's gaps of these glasses can miss those of real films by about 2 eV either way. Silica's is 9.9 eV against a measured 8.9 (Afanas'ev and Stesmans, 2000)."], "quench_ps": 14.1, "partly_crystallised": true, "density_g_cm3": 3.769, "optical_permittivity_zz": 3.638, "gap_ev": {"r2scan": 2.468, "hse06": 3.172, "dielectric_dependent_pbe0": 4.081, "dielectric_dependent_pbe0_with_vibrations": 4.062}, "cations": {"Mg": {"anions_around": 4.413, "median_bond_angstrom": 2.054}, "Ta": {"anions_around": 5.0, "median_bond_angstrom": 1.971}}, "largest_force_left_ev_angstrom": 0.026, "structure_from_learned_potential": {"lattice_angstrom": [[11.996, 0.0, 0.0], [0.0, 11.996, 0.0], [0.0, 0.0, 11.996]], "sites_fractional": [["O", 0.2656, 0.7841, 0.6973], ["O", 0.7386, 0.3615, 0.8551], ["O", 0.2626, 0.5852, 0.1932], ["Mg", 0.8716, 0.798, 0.2559], ["N", 0.4685, 0.0053, 0.3627], ["Ta", 0.3391, 0.5468, 0.5672], ["O", 0.3476, 0.2304, 0.9816], ["O", 0.1493, 0.3984, 0.3594], ["O", 0.3954, 0.9266, 0.1392], ["O", 0.7184, 0.5147, 0.4626], ["Mg", 0.4898, 0.4103, 0.2531], ["N", 0.3205, 0.5365, 0.7253], ["Mg", 0.7503, 0.6766, 0.4339], ["Mg", 0.44, 0.8694, 0.9734], ["Mg", 0.2853, 0.3048, 0.4155], ["Mg", 0.2938, 0.1276, 0.8726], ["Ta", 0.7213, 0.0506, 0.9316], ["Mg", 0.021, 0.2981, 0.3445], ["Mg", 0.7222, 0.8218, 0.0546], ["Mg", 0.3994, 0.6922, 0.7317], ["Mg", 0.1592, 0.4568, 0.1955], ["Mg", 0.999, 0.6756, 0.9451], ["Mg", 0.5199, 0.1851, 0.7176], ["N", 0.7297, 0.1512, 0.053], ["Mg", 0.9051, 0.3622, 0.1588], ["Mg", 0.2627, 0.7865, 0.5299], ["Mg", 0.5562, 0.0058, 0.1376], ["N", 0.4419, 0.6676, 0.5519], ["Mg", 0.0398, 0.4546, 0.9838], ["N", 0.4963, 0.8045, 0.8088], ["Mg", 0.3444, 0.2138, 0.1437], ["Mg", 0.6376, 0.6803, 0.2323], ["O", 0.6547, 0.6695, 0.0701], ["O", 0.6142, 0.3182, 0.339], ["N", 0.8461, 0.1056, 0.8396], ["N", 0.5557, 0.1831, 0.5282], ["Mg", 0.1144, 0.2853, 0.7391], ["O", 0.7499, 0.4147, 0.1516], ["N", 0.1235, 0.8921, 0.53], ["Ta", 0.9698, 0.1876, 0.5582], ["N", 0.6107, 0.9424, 0.5565], ["N", 0.9514, 0.9508, 0.2392], ["Mg", 0.7694, 0.0924, 0.6855], ["O", 0.4, 0.7027, 0.0217], ["N", 0.4087, 0.0397, 0.6753], ["O", 0.9968, 0.5022, 0.1734], ["N", 0.1988, 0.1251, 0.1368], ["O", 0.199, 0.9762, 0.3082], ["O", 0.5151, 0.1616, 0.1643], ["O", 0.7353, 0.8835, 0.7538], ["Mg", 0.1748, 0.5578, 0.8202], ["Mg", 0.2325, 0.3294, 0.9244], ["Mg", 0.4175, 0.5725, 0.1245], ["Mg", 0.0184, 0.0795, 0.8581], ["O", 0.9459, 0.7876, 0.63], ["O", 0.1486, 0.842, 0.0971], ["Mg", 0.5758, 0.9432, 0.741], ["Mg", 0.2354, 0.9755, 0.0598], ["Mg", 0.5397, 0.6733, 0.9375], ["O", 0.9534, 0.3137, 0.0073], ["Mg", 0.6587, 0.7378, 0.7626], ["Mg", 0.7628, 0.3424, 0.6951], ["Mg", 0.681, 0.5491, 0.6203], ["O", 0.377, 0.2965, 0.2845], ["Mg", 0.3464, 0.9071, 0.7674], ["Mg", 0.793, 0.8579, 0.5924], ["N", 0.8887, 0.0192, 0.5817], ["N", 0.0365, 0.9172, 0.799], ["O", 0.2835, 0.1501, 0.4768], ["Mg", 0.3713, 0.3707, 0.7095], ["Mg", 0.9754, 0.9082, 0.067], ["O", 0.2074, 0.6056, 0.4917], ["O", 0.9061, 0.7546, 0.0804], ["O", 0.5956, 0.9415, 0.9894], ["Mg", 0.0956, 0.8537, 0.2517], ["Mg", 0.7342, 0.4407, 0.3172], ["O", 0.6169, 0.4033, 0.6469], ["Mg", 0.8673, 0.5986, 0.1148], ["Mg", 0.8907, 0.9952, 0.4021], ["N", 0.3271, 0.7827, 0.3579], ["N", 0.6464, 0.5871, 0.8363], ["O", 0.7042, 0.7097, 0.6007], ["O", 0.163, 0.3551, 0.0693], ["O", 0.9959, 0.2283, 0.2014], ["O", 0.5107, 0.5744, 0.2652], ["Mg", 0.6429, 0.273, 0.1464], ["Mg", 0.9368, 0.6232, 0.6559], ["O", 0.7482, 0.0675, 0.3476], ["Mg", 0.8014, 0.0368, 0.1903], ["O", 0.8975, 0.5498, 0.9625], ["N", 0.0185, 0.1403, 0.4154], ["Mg", 0.6536, 0.923, 0.3642], ["Mg", 0.0996, 0.4745, 0.4978], ["O", 0.628, 0.092, 0.7924], ["N", 0.0845, 0.1184, 0.6625], ["Mg", 0.8038, 0.5141, 0.8415], ["Mg", 0.6585, 0.5008, 0.0422], ["Mg", 0.9556, 0.5632, 0.323], ["Ta", 0.0283, 0.9624, 0.6412], ["Mg", 0.4929, 0.1842, 0.3256], ["O", 0.8921, 0.3984, 0.3534], ["O", 0.0518, 0.7137, 0.3229], ["Mg", 0.8731, 0.9063, 0.8269], ["Mg", 0.164, 0.0453, 0.4517], ["O", 0.1334, 0.1896, 0.8976], ["Ta", 0.0828, 0.2015, 0.0606], ["Mg", 0.5939, 0.4324, 0.8047], ["Mg", 0.5684, 0.7789, 0.5416], ["Mg", 0.827, 0.254, 0.9369], ["Ta", 0.4888, 0.0413, 0.5286], ["O", 0.2767, 0.2477, 0.7464], ["O", 0.8388, 0.8254, 0.4244], ["O", 0.8203, 0.9275, 0.9801], ["Ta", 0.349, 0.9244, 0.2918], ["O", 0.0073, 0.0639, 0.0231], ["Mg", 0.998, 0.763, 0.4739], ["O", 0.6902, 0.8993, 0.1995], ["Mg", 0.8625, 0.4376, 0.5146], ["O", 0.1221, 0.4105, 0.8389], ["Mg", 0.1081, 0.7769, 0.7347], ["N", 0.8147, 0.2434, 0.5731], ["O", 0.041, 0.3377, 0.5806], ["O", 0.315, 0.9704, 0.9152], ["O", 0.1412, 0.6037, 0.9747], ["O", 0.4864, 0.3149, 0.8094], ["Mg", 0.2694, 0.1359, 0.6333], ["N", 0.515, 0.4211, 0.0803], ["Mg", 0.7118, 0.1927, 0.4437], ["O", 0.9672, 0.5766, 0.4957], ["Mg", 0.4615, 0.6783, 0.3774], ["O", 0.6076, 0.7567, 0.3798], ["Mg", 0.5509, 0.3579, 0.5075], ["Mg", 0.2097, 0.6565, 0.3286], ["O", 0.8037, 0.6394, 0.2722], ["O", 0.0402, 0.6425, 0.7795], ["Mg", 0.2327, 0.6975, 0.0656], ["Mg", 0.4811, 0.3054, 0.9689], ["N", 0.3836, 0.3997, 0.5272], ["O", 0.8345, 0.4953, 0.6768], ["Mg", 0.0627, 0.081, 0.2508]]}, "structure_after_r2scan": {"lattice_angstrom": [[11.825, 0.21, 0.173], [0.21, 11.939, -0.213], [0.173, -0.213, 12.104]], "sites_fractional": [["O", 0.2676, 0.7837, 0.6877], ["O", 0.7248, 0.3754, 0.8735], ["O", 0.2674, 0.5829, 0.1868], ["Mg", 0.8635, 0.8011, 0.2563], ["N", 0.46, 0.0003, 0.3722], ["Ta", 0.3334, 0.5558, 0.5726], ["O", 0.36, 0.219, 0.9768], ["O", 0.1483, 0.414, 0.3509], ["O", 0.4169, 0.9102, 0.142], ["O", 0.7087, 0.5137, 0.4686], ["Mg", 0.489, 0.4075, 0.2514], ["N", 0.3128, 0.5439, 0.7294], ["Mg", 0.753, 0.6741, 0.4383], ["Mg", 0.4413, 0.8687, 0.9672], ["Mg", 0.2822, 0.3141, 0.4119], ["Mg", 0.3062, 0.12, 0.8629], ["Ta", 0.7364, 0.0393, 0.9235], ["Mg", 0.0244, 0.3041, 0.3517], ["Mg", 0.7405, 0.8146, 0.0484], ["Mg", 0.4038, 0.692, 0.7399], ["Mg", 0.1618, 0.4598, 0.1888], ["Mg", 0.995, 0.671, 0.9546], ["Mg", 0.5259, 0.2008, 0.7145], ["N", 0.733, 0.1284, 0.0582], ["Mg", 0.9071, 0.3602, 0.1685], ["Mg", 0.2624, 0.7916, 0.5236], ["Mg", 0.5674, 0.9924, 0.1319], ["N", 0.45, 0.66, 0.5547], ["Mg", 0.0344, 0.4488, 0.9896], ["N", 0.4926, 0.8198, 0.7968], ["Mg", 0.3581, 0.2065, 0.14], ["Mg", 0.6418, 0.6855, 0.2316], ["O", 0.6737, 0.6522, 0.07], ["O", 0.611, 0.3152, 0.3421], ["N", 0.8495, 0.1201, 0.8429], ["N", 0.5452, 0.1897, 0.5304], ["Mg", 0.1054, 0.2668, 0.7677], ["O", 0.7465, 0.3931, 0.1577], ["N", 0.122, 0.8976, 0.5212], ["Ta", 0.9662, 0.1972, 0.5513], ["N", 0.6091, 0.946, 0.5593], ["N", 0.9501, 0.9484, 0.2392], ["Mg", 0.776, 0.0984, 0.6923], ["O", 0.4083, 0.6947, 0.0157], ["N", 0.4001, 0.0486, 0.6806], ["O", 0.9948, 0.5016, 0.1644], ["N", 0.2101, 0.1257, 0.1414], ["O", 0.2005, 0.9706, 0.3014], ["O", 0.519, 0.1461, 0.175], ["O", 0.7373, 0.9, 0.7571], ["Mg", 0.1616, 0.5542, 0.82], ["Mg", 0.246, 0.3277, 0.9182], ["Mg", 0.4252, 0.5677, 0.1217], ["Mg", 0.0121, 0.0691, 0.8776], ["O", 0.9407, 0.7953, 0.6375], ["O", 0.1487, 0.8353, 0.0945], ["Mg", 0.5692, 0.9593, 0.7411], ["Mg", 0.2085, 0.9778, 0.0449], ["Mg", 0.5585, 0.6707, 0.9483], ["O", 0.9532, 0.3056, 0.014], ["Mg", 0.6535, 0.7559, 0.7613], ["Mg", 0.7585, 0.3496, 0.7035], ["Mg", 0.6708, 0.5566, 0.6287], ["O", 0.3762, 0.2979, 0.2814], ["Mg", 0.3418, 0.9075, 0.7622], ["Mg", 0.7871, 0.8707, 0.5883], ["N", 0.8882, 0.0218, 0.5806], ["N", 0.0477, 0.9274, 0.787], ["O", 0.2815, 0.1597, 0.4732], ["Mg", 0.3609, 0.3775, 0.7063], ["Mg", 0.9788, 0.9006, 0.0702], ["O", 0.2025, 0.6165, 0.4951], ["O", 0.903, 0.7518, 0.0853], ["O", 0.6114, 0.9201, 0.9859], ["Mg", 0.0963, 0.8482, 0.2514], ["Mg", 0.7266, 0.4394, 0.3206], ["O", 0.611, 0.4058, 0.653], ["Mg", 0.8559, 0.5984, 0.1145], ["Mg", 0.8921, 0.9971, 0.4035], ["N", 0.3324, 0.7766, 0.3563], ["N", 0.6412, 0.6009, 0.8161], ["O", 0.7091, 0.7165, 0.6031], ["O", 0.1698, 0.3527, 0.0639], ["O", 0.0044, 0.2309, 0.2053], ["O", 0.5201, 0.5714, 0.2621], ["Mg", 0.6449, 0.2532, 0.1583], ["Mg", 0.9217, 0.6321, 0.6563], ["O", 0.7419, 0.0645, 0.3522], ["Mg", 0.7995, 0.0329, 0.1982], ["O", 0.8927, 0.5464, 0.963], ["N", 0.0145, 0.1387, 0.4102], ["Mg", 0.6537, 0.9196, 0.3703], ["Mg", 0.0932, 0.4906, 0.4891], ["O", 0.6265, 0.1026, 0.8011], ["N", 0.0841, 0.1365, 0.6514], ["Mg", 0.797, 0.5245, 0.8429], ["Mg", 0.6657, 0.4728, 0.0459], ["Mg", 0.9548, 0.5651, 0.3157], ["Ta", 0.0333, 0.977, 0.6372], ["Mg", 0.4847, 0.1804, 0.3329], ["O", 0.8897, 0.4046, 0.3465], ["O", 0.0554, 0.7095, 0.3228], ["Mg", 0.891, 0.8664, 0.7989], ["Mg", 0.1675, 0.05, 0.4435], ["O", 0.1383, 0.1785, 0.901], ["Ta", 0.0975, 0.2038, 0.0665], ["Mg", 0.5781, 0.4479, 0.8081], ["Mg", 0.5657, 0.7817, 0.5479], ["Mg", 0.8185, 0.2583, 0.9496], ["Ta", 0.4834, 0.0458, 0.5331], ["O", 0.2728, 0.2549, 0.7512], ["O", 0.8367, 0.829, 0.4252], ["O", 0.8432, 0.9123, 0.9568], ["Ta", 0.3545, 0.9154, 0.2878], ["O", 0.0355, 0.0477, 0.0332], ["Mg", 0.995, 0.7653, 0.4745], ["O", 0.6998, 0.8843, 0.2015], ["Mg", 0.8603, 0.4411, 0.5124], ["O", 0.115, 0.4066, 0.8441], ["Mg", 0.1089, 0.7776, 0.7277], ["N", 0.8059, 0.242, 0.5803], ["O", 0.0188, 0.3517, 0.5387], ["O", 0.3116, 0.9659, 0.9152], ["O", 0.1402, 0.5995, 0.9749], ["O", 0.4747, 0.329, 0.8098], ["Mg", 0.2648, 0.1507, 0.6291], ["N", 0.5135, 0.4118, 0.0791], ["Mg", 0.7044, 0.1909, 0.4518], ["O", 0.9537, 0.5902, 0.4932], ["Mg", 0.4691, 0.6712, 0.3832], ["O", 0.6085, 0.7567, 0.3851], ["Mg", 0.5489, 0.3674, 0.5092], ["Mg", 0.2161, 0.6527, 0.3275], ["O", 0.803, 0.6385, 0.2744], ["O", 0.0251, 0.6554, 0.7856], ["Mg", 0.2372, 0.6911, 0.0611], ["Mg", 0.4927, 0.2966, 0.9619], ["N", 0.3747, 0.4058, 0.5275], ["O", 0.8332, 0.496, 0.6795], ["Mg", 0.0614, 0.0776, 0.2464]]}, "run_times": ["r²SCAN and HSE06 on the channel's crystal in our DFT code (8 atoms): 279 s on 16 vCPUs (AMD EPYC).", "melt, quench and vibrations of the glass with PET-MAD, 6 runs (140 atoms): 1,659 to 4,506 s each on 4 vCPUs (AMD EPYC, Intel Xeon).", "r²SCAN relaxation of the glass in our DFT code, 6 runs (140 atoms): 149 to 463 s each on 16 vCPUs (AMD EPYC, Intel Xeon).", "levels of the glass in our DFT code, once with HSE06 and twice with dielectric-dependent PBE0, 6 runs (140 atoms): 396 to 1,969 s each on 16 vCPUs (AMD EPYC, Intel Xeon).", "melt and quench of the insulator on the channel with PET-MAD, 10 runs (280 atoms): 936 to 1,945 s each on 16 vCPUs (AMD EPYC, Intel Xeon).", "r²SCAN relaxation of the stack in our DFT code, 10 runs (280 atoms): 390 to 1,287 s each on 16 vCPUs (AMD EPYC, Intel Xeon)."]}